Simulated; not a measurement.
{"formula": "GeTe", "space_group": "Pnma", "property": "Seebeck coefficient against doping and temperature", "of": {"carriers": "electrons"}, "method": {"name": "Boltzmann equation at a constant relaxation time, on HSE06's bands with spin–orbit coupling, as our own script fitted them to its levels and r²SCAN's", "program": "The DFT code and BoltzTraP2 26.3.1", "known_error": "In our tests on 16 doped crystals with gaps under 1 eV in r²SCAN, it missed 66 measured coefficients by 20 μV/K in the median, and nine in ten by under 70."}, "notes": ["BoltzTraP2 interpolated the bands from 654 k-points that symmetry leaves distinct, and misses further points near the edges by about 1 meV.", "Each mass is that of one parabolic band with as many electrons and the same conductivity or Seebeck coefficient. Those are of the electrons alone, and count the undoped crystal's own among them.", "The values without an axis are for grains of all orientations side by side.", "While one sign of carrier conducts, the coefficient depends on how the relaxation time changes with energy, and not on its length. The second set of values has scattering in proportion to the density of states, which in doped crystals missed measurements by more, nearly always falling short, and sometimes had the wrong sign.", "Doping only moves the Fermi level in the static crystal's bands, which is crude at 10²¹ per cm³. Phonon drag and polarons are left out, and whether the crystal can be so doped or so heated isn't calculated."], "caution": "Some of these results are doubtful; see the notes after them.", "values": {"net_doping_per_cm3": [1e+18, 1e+19, 1e+20, 1e+21], "seebeck_coefficient_microvolt_per_K": {"300 K": [-453, -257, -84, -30], "600 K": [-425, -330, -144, -59], "900 K": [-128, -316, -194, -83]}, "seebeck_coefficient_with_scattering_by_density_of_states_microvolt_per_K": {"300 K": [-418, -228, -67, -1], "600 K": [-377, -298, -112, 6], "900 K": [-108, -273, -143, -1]}, "seebeck_coefficient_by_axis_microvolt_per_K": {"a": {"300 K": [-454, -258, -83, -25], "600 K": [-509, -331, -143, -48], "900 K": [-417, -366, -189, -67]}, "b": {"300 K": [-450, -254, -80, -57], "600 K": [-110, -322, -145, -102], "900 K": [289, -102, -216, -137]}, "c": {"300 K": [-447, -254, -94, -48], "600 K": [29, -334, -166, -97], "900 K": [301, -66, -234, -137]}}, "conductivity_over_relaxation_time_1e18_per_ohm_m_s": {"300 K": [0.12, 1.2, 12, 89], "600 K": [0.14, 1.2, 11, 86], "900 K": [0.65, 1.3, 11, 82]}, "conductivity_over_relaxation_time_by_axis_1e18_per_ohm_m_s": {"a": {"300 K": [0.31, 3.1, 31, 210], "600 K": [0.34, 3.1, 30, 200], "900 K": [1.2, 3.2, 28, 190]}, "b": {"300 K": [0.024, 0.24, 2.3, 27], "600 K": [0.038, 0.23, 2.2, 28], "900 K": [0.38, 0.35, 2.2, 28]}, "c": {"300 K": [0.018, 0.18, 1.8, 27], "600 K": [0.037, 0.18, 1.9, 27], "900 K": [0.41, 0.33, 2.0, 28]}}, "undoped_seebeck_coefficient_microvolt_per_K": {"300 K": -105, "600 K": -75, "900 K": -72}, "undoped_seebeck_coefficient_with_scattering_by_density_of_states_microvolt_per_K": {"300 K": 114, "600 K": -15, "900 K": -61}, "undoped_seebeck_coefficient_by_axis_microvolt_per_K": {"a": {"300 K": -837, "600 K": -528, "900 K": -416}, "b": {"300 K": 610, "600 K": 404, "900 K": 324}, "c": {"300 K": 788, "600 K": 459, "900 K": 327}}, "undoped_conductivity_over_relaxation_time_1e18_per_ohm_m_s": {"300 K": 0.00027, "600 K": 0.075, "900 K": 0.63}, "undoped_conductivity_over_relaxation_time_by_axis_1e18_per_ohm_m_s": {"a": {"300 K": 0.00043, "600 K": 0.12, "900 K": 1.0}, "b": {"300 K": 0.00016, "600 K": 0.047, "900 K": 0.42}, "c": {"300 K": 0.00023, "600 K": 0.059, "900 K": 0.46}}, "undoped_carriers_of_each_sign_per_cm3": {"300 K": 1200000000000000.0, "600 K": 3.6e+17, "900 K": 3.3e+18}, "fermi_level_above_the_conduction_band_bottom_eV": {"300 K": [-0.07, -0.01, 0.1, 0.46], "600 K": [-0.19, -0.07, 0.09, 0.44], "900 K": [-0.24, -0.15, 0.05, 0.42]}, "conductivity_mass_in_electron_masses": {"300 K": [0.24, 0.24, 0.24, 0.32], "600 K": [0.24, 0.24, 0.25, 0.33], "900 K": [0.26, 0.26, 0.26, 0.34]}, "seebeck_mass_in_electron_masses": {"300 K": [0.73, 0.72, 0.63, 1.0], "600 K": [0.66, 0.65, 0.62, 1.0], "900 K": [0.65, 0.65, 0.66, 0.97]}, "highest_power_factor_over_relaxation_time_1e10_W_per_m_K2_s": {"300 K": 10, "600 K": 30, "900 K": 57}, "doping_at_that_power_factor_per_cm3": {"300 K": 4e+19, "600 K": 1e+21, "900 K": 1e+21}, "seebeck_coefficient_at_that_power_factor_microvolt_per_K": {"300 K": -155, "600 K": -59, "900 K": -83}, "with_a_coefficient_of_at_least_100_microvolt_per_K": {"highest_power_factor_over_relaxation_time_1e10_W_per_m_K2_s": {"600 K": 23, "900 K": 52}, "doping_at_that_power_factor_per_cm3": {"600 K": 9e+19, "900 K": 6e+20}, "seebeck_coefficient_at_that_power_factor_microvolt_per_K": {"600 K": -153, "900 K": -100}}, "gap_of_these_bands_eV": 0.48}, "structure": {"cell": {"a": 11.815, "b": 4.14, "c": 4.635}, "sites": [["Ge", "4c", 0.1299, 0.25, 0.0945], ["Te", "4c", 0.358, 0.25, 0.9925]], "relaxed_in": "r²SCAN+rVV10", "starting_structure": "a calculated one from the Materials Project"}, "ground_state": {"method": "r²SCAN+rVV10", "program": "dft", "energy_above_hull_meV_per_atom": 57, "magnetic_order": "none"}, "notes_on_the_results": {"notes": ["The bands are r²SCAN's, corrected by a fit to HSE06's own levels at 38 k-points. Near the edges the fit misses a point that is left out of it by about 2 meV, on average.", "The bands have a gap of 0.48 eV, against a gap of 0.28 eV in r²SCAN with spin–orbit coupling. HSE06 was made self-consistent on a thin k-mesh, which can widen a narrow gap by about 0.05 eV.", "Within 0.3 eV of their bottom, the conduction bands have minima at a point near k = (0, 0, 0.11) (2 valleys). Here k is in the reciprocal axes of the conventional cell. Valleys with a barrier of under 15 meV between them count as one.", "The undoped crystal's own electrons and holes change the coefficient by 10 μV/K or more up to 10¹⁸ per cm³ at 600 K and up to 10¹⁹ at 900 K, and the second set's often at heavier doping and lower temperature too. Those values hang on the gap, and on giving electrons and holes the same relaxation time.", "The undoped values hang on the gap, and the coefficient above all on the assumption that electrons and holes have the same relaxation time. At 300 K the two sets disagree even in its sign, so the bands alone don't settle it. At 300 K they hold only for a perfect crystal, since a real one's defects can outnumber so few carriers.", "The highest power factor is sought among the dopings of 10¹⁷ to 10²¹ per cm³ that give the coefficient the carriers' own sign, and leave the Fermi level within 0.5 eV of the gap. At 600 and 900 K it is still rising at one of those limits. At 600 and 900 K its coefficient is under 100 μV/K in size, so the carriers' own conduction of heat would leave a poor thermoelectric.", "The remaining notes are on the crystal's structure and ground state.", "Started from a learned potential's guess instead, DFT relaxes the crystal into another form, with space group Pnma and 26.71 Å³ per atom, which is 15 meV per atom lower.", "The crystal lies 57 meV per atom above another structure of this formula, one from Alexandria in space group R-3m.", "Another structure of this formula, one from the Materials Project in space group R3m, lies 32 meV per atom below the crystal.", "In r²SCAN+rVV10, a gap as narrow as this crystal's is often half the real one, or less."]}, "run_times": {"this_property": ["r²SCAN single point, 2 runs (8 atoms): 10 s (36 k-points) and 14 s (168 k-points) on 4 vCPUs.", "r²SCAN single point with band energies (8 atoms, 100 k-points, bands at 125 k-points): 10 s on 16 vCPUs (AMD EPYC).", "r²SCAN single point with band energies, 2 runs (8 atoms, 100 k-points): 10 s (bands at 19 k-points) and 11 s (bands at 28 k-points) on 4 vCPUs (AMD EPYC).", "r²SCAN+SOC single point with band energies, 11 runs (8 atoms, 80 k-points): from 9 s (bands at 8 k-points) to 32 s (bands at 84 k-points) on 16 vCPUs (AMD EPYC), summing to 4.1 min.", "Gaussian-process model of a hybrid's correction to the bands, 3 runs: 2 s each on 4 vCPUs (AMD EPYC), summing to 6 s.", "HSE06+SOC single point with band energies, 2 runs (8 atoms, 18 k-points, light settings): 1.7 min (bands at 12 k-points) and 2.0 min (bands at 18 k-points) on 16 vCPUs (AMD EPYC).", "BoltzTraP2, band interpolation and Boltzmann transport (8 atoms, 10 bands, 654 irreducible k-points): 20 s on 4 vCPUs (AMD EPYC).", "BoltzTraP2, band interpolation and search for valleys (8 atoms, 10 bands, 654 irreducible k-points): 16 s on 4 vCPUs (AMD EPYC).", "Together these used 2.2 vCPU-hours."]}}